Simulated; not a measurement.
{"formula": "NiAu2Zn", "space_group": "Fm-3m", "property": "Mössbauer parameters", "of": {"nucleus": "197Au"}, "method": {"name": "r²SCAN", "program": "dft", "known_error": "In our tests on ten salts, and no alloy, its splittings missed the measured ones by 0.4 mm/s on average, and by as much where they were small."}, "notes": ["The parameters are for atoms at rest. They are calculated with harder PAW data than usual. Velocities are for the γ ray of 77.3 keV.", "The values leave out spin–orbit coupling."], "values": {"sites": {"Au": {"isomer_shift_mm_per_s": null, "quadrupole_splitting_mm_per_s": 0}}}, "structure": {"cell": {"a": 6.164}, "sites": [["Ni", "4a", 0, 0, 0], ["Au", "8c", 0.25, 0.25, 0.25], ["Zn", "4b", 0.5, 0.5, 0.5]], "relaxed_in": "r²SCAN", "starting_structure": "a calculated one from the Alexandria database"}, "ground_state": {"method": "r²SCAN", "program": "dft", "energy_above_hull_meV_per_atom": 55, "magnetic_order": "none"}, "notes_on_the_results": {"notes": ["At Au the isomer shift comes out as +1.84 mm/s.", "By Löwdin's projections, Au's d orbitals hold 9.76 electrons. These counts move charge from anions to cations, so they compare only between sites with like neighbours, and to about 0.03 electron.", "The isomer shift is against a source in Pt, from the density at the nucleus by a straight line that is fitted to the measured shifts of 12 sites. It misses those by nearly a fifth of their range, so the shift isn't given as a value.", "The remaining notes are on the crystal's structure and ground state.", "Another structure of this formula, one built by analogy in space group P4/mmm, lies 33 meV per atom below the crystal."]}, "run_times": {"this_property": ["r²SCAN single point with electric field gradients, 2 runs (4 atoms, 800 eV cutoff): 56 s (19×19×19 k-mesh) and 2.0 min (26×26×26 k-mesh) on 4 vCPUs (Intel Xeon).", "r²SCAN single point (4 atoms, 15×15×15 k-mesh): 18 s on 4 vCPUs (Intel Xeon).", "Together these used 13 vCPU-minutes."]}}